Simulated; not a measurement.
{"formula": "BaIr2In9", "space_group": "P6/mmm", "property": "surface energy and work function", "of": {"face": "(1 1 -2 0)", "terminations": ["2 In, with 2 In at 0.55 Å and BaIr2In3 at 2.23 Å beneath it as cut", "2 In, with BaIr2In3 at 1.68 Å beneath it as cut"]}, "method": {"name": "r²SCAN on a slab", "program": "dft", "known_error": "In our r²SCAN tests, work functions were 0.2 eV too low on average and up to 0.7 (37 faces of 16 crystals), and five elements' mean surface energies within 21% of measurement; compounds' are untested."}, "notes": ["The surface stress is rough: in our test on one face of a metal, it went from 0.8 to 1.9 N/m with the mesh and the thickness.", "The cut breaks 17.9 In–In (3.18 to 3.21 Å), 12.0 Ba–In (3.87 Å) and 3.0 Ir–In (2.57 Å) bonds per nm², for the two new faces together.", "The slab's two sides differ, so its energy and stress are their means, and any pair of numbers is in the order of the terminations.", "The slab is bare and stoichiometric. A learned potential (PET-OMat) chose its cut and starting positions, from which r²SCAN relaxed it, with its middle held. A reconstruction may have been missed, and no other thickness was tried.", "The values leave out spin–orbit coupling."], "structure": {"cell": {"a": 8.92, "c": 4.33}, "sites": [["Ba", "1a", 0, 0, 0], ["Ir", "2c", "1/3", "2/3", 0], ["In", "3f", 0.5, 0, 0], ["In", "6m", 0.2075, 0.415, 0.5]], "relaxed_in": "r²SCAN", "starting_structure": "a measured one from the Crystallography Open Database", "slab": {"atoms": 36, "thickness_A": 13.4, "surface_cell": {"a": 4.33, "b": 15.45, "gamma": 90.0}}}, "values": {"mean_surface_energy_J_per_m2": 0.88, "work_function_eV": [4.21, 3.76], "mean_tensile_surface_stress_averaged_over_directions_N_per_m": 0.9, "outer_atoms_move_out_from_slab_middle_A": [{"In": -0.04}, {"In": -0.17}]}, "ground_state": {"method": "r²SCAN", "program": "dft", "energy_above_hull_meV_per_atom": 0, "magnetic_order": "none"}, "notes_on_the_results": {"notes": ["Another cut of this face gives 0.86 J/m²."]}, "run_times": {"this_property": ["The learned potential PET-OMat, first guess at the structure, which DFT may not use (12 atoms): 11 s on 4 vCPUs (AMD EPYC).", "The learned potential PET-OMat, screening and relaxations of candidate slabs, 4 runs (at most 112 atoms): from 75 s (1 face) to 6.2 min (9 faces) on 16 vCPUs, summing to 10 min.", "r²SCAN relaxation in a fixed cell, 7 runs (cell with vacuum): from 30 s (36 atoms, 25 k-points, 5 steps) to 3.2 min (48 atoms, 25 k-points, 6 steps) on 16 vCPUs (AMD EPYC), summing to 11 min.", "r²SCAN single point, 11 runs: from 14 s (12 atoms, 735 k-points) to 2.6 min (48 atoms, 49 k-points, cell with vacuum) on 16 vCPUs (AMD EPYC), summing to 10 min.", "Together these used 8.4 vCPU-hours.", "These runs were for 7 cuts of its faces together."]}}